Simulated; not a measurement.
{"formula": "Al2SiO4(OH)2", "space_group": "Pnma", "property": "a first look at the mean thermal expansion and, from orthorhombic up, each axis's", "method": {"name": "quasi-harmonic phonons in a learned potential, starting from the crystal as relaxed in r²SCAN", "program": "the learned potential PET-MAD", "settings": {"potential": "PET-MAD"}, "in_general": "The potential, not DFT, relaxes the crystal, whose phonons are calculated with it pulled and pushed. Grüneisen's relation gives the expansion, at the volume of 0 K. A potential's phonons can change erratically with strain. Which axis expands most is often wrong. The potential gives the forces and stresses. Our own scripts relax the crystal and take its compliance and force constants by finite differences, phonopy interpolates those, and the scripts sum over the modes.", "caveats": ["The real crystal has each H in one of two places at random. This is an ordered model of it."]}, "structure": {"cell": {"a": 8.957, "b": 8.529, "c": 4.669}, "sites": [["Al", "8d", 0.1299, 0.0807, 0.0955], ["H", "8d", 0.222, 0.1355, 0.5528], ["Si", "4c", 0.4391, 0.25, 0.8982], ["O", "4c", 0.0298, 0.25, 0.2957], ["O", "4c", 0.2544, 0.25, 0.9316], ["O", "8d", 0.0078, 0.5951, 0.2124], ["O", "8d", 0.2483, 0.5624, 0.907]], "relaxed_in": "r²SCAN", "starting_structure": "a calculated one from the Open Quantum Materials Database"}, "values": {"mean_linear_thermal_expansion_at_300_K_by_a_learned_potential_in_10⁻⁶/K": null, "mean_linear_thermal_expansion_from_300_to_1000_K_by_a_learned_potential_in_10⁻⁶/K": null, "mean_Grüneisen_parameter_at_300_K_by_a_learned_potential": null, "thermal_pressure_coefficient_at_300_K_by_a_learned_potential_in_MPa/K": null, "Reuss_bulk_modulus_at_300_K_by_a_learned_potential_in_GPa": null, "heat_capacity_at_constant_pressure_at_300_K_by_a_learned_potential_in_J/(K·mol_of_atoms)": null, "thermal_expansion_along_a_at_300_K_by_a_learned_potential_in_10⁻⁶/K": null, "thermal_expansion_along_b_at_300_K_by_a_learned_potential_in_10⁻⁶/K": null, "thermal_expansion_along_c_at_300_K_by_a_learned_potential_in_10⁻⁶/K": null}, "notes_on_the_results": {"notes": ["Thermal expansion, quasi-harmonic to first order, in the learned potential PET-MAD, which learned r²SCAN: not settled, since on a structure that the potential relaxed and DFT didn't, the crystal's phonons, averaged over its pulls and pushes, have an imaginary mode of 111i cm⁻¹ at q = (1/12, 1/12, 3/8), which has 79% of its kinetic energy on H. It may be unstable, or turn so under a slight strain, but a potential can also invent such a mode. Here q is in the reciprocal axes of the conventional cell."]}, "run_times": {"this_calculation": ["The learned potential PET-MAD, relaxation (44 atoms): 28 s on 4 vCPUs (AMD EPYC).", "The learned potential PET-MAD, relaxation, and quasi-harmonic phonons in supercells (44-atom unit cell): 11 min on 16 vCPUs (AMD EPYC).", "Together these used 2.9 vCPU-hours."]}}